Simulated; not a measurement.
{"formula": "Ba2Ta3WO12", "space_group": "R-3m", "property": "band gap and magnetic moments under pressure", "method": {"name": "r²SCAN+U (U = 3 eV on W), from cells of slightly less and more volume with the shape and atoms relaxed, at 0 K", "program": "dft", "known_error": "In our tests of r²SCAN on nine mostly stiff crystals without moments, the gap's dE/d ln V was on average 1.0 eV from the measured one and its dE/dP 7 meV per GPa, though a soft crystal's error per GPa can be many times that, and those tests say nothing of a magnet's slopes."}, "notes": ["The slopes leave out spin–orbit coupling, which can change them.", "The remaining notes are on the crystal's structure and ground state.", "The gap in r²SCAN+U may be too narrow, but a U on Mo or W can also open a gap in a crystal that is really a metal.", "The magnetic orders were compared without spin–orbit coupling, which is strong on W, and can change which is lowest.", "r²SCAN+U can choose the wrong magnetic order, or give one to a crystal that really has none.", "A U can give moments to a compound with one d electron that really has none, as it does the metal SrVO₃, and VO₂, whose ions really pair."], "caution": "The crystal's structure or ground state is in some doubt; see the notes after the results.", "structure": {"cell": {"a": 7.41, "c": 17.745}, "sites": [["Ba", "6c", 0, 0, 0.3284], ["Ta", "9d", 0.5, 0, 0.5], ["W", "3a", 0, 0, 0], ["O", "18h", 0.1229, 0.8771, 0.193], ["O", "18h", 0.1297, 0.8703, 0.9414]], "relaxed_in": "r²SCAN+U (U = 3 eV on W)", "starting_structure": "a calculated one from the Alexandria database"}, "values": {"gap_slope_with_pressure_meV_per_GPa": 28.2, "gap_slope_with_log_volume_eV": -2.86, "least_direct_gap_slope_with_log_volume_eV": -2.5, "log_moment_slope_with_log_volume": 0.09, "hydrostatic_bulk_modulus_GPa": 101}, "ground_state": {"method": "r²SCAN+U", "program": "dft", "energy_above_hull_meV_per_atom": 107, "band_gap_eV": 1.81, "band_gap_with_spin_orbit_eV": 1.63, "magnetic_order": "antiferromagnetic"}, "notes_on_the_results": {"notes": ["With 2% less and more volume (steps of 0.02 in ln V), and the shape and atoms relaxed, in the same magnetic order, the pressure changes by +2.05 and −2.00 GPa, which is a bulk modulus of 101 GPa. Each 1% of volume changes a by 0.30% and c by 0.40%.", "The r²SCAN+U gap changes by +60 meV when squeezed and by −54 meV when stretched, so dE/d ln V is −2.86 eV and dE/dP is 28.2 meV per GPa.", "The least direct gap changes by +52 meV when squeezed and by −48 meV when stretched, so its dE/d ln V is −2.50 eV and its dE/dP is 24.7 meV per GPa.", "The integral of the spin density's size, which is 0.06 μB per atom, changes by −0.15% when squeezed and by +0.21% when stretched, so d ln m/d ln V is 0.09.", "The remaining notes are on the crystal's structure and ground state.", "The spins lie 7.3 Å or more apart and hardly couple, so they would be paramagnetic at all but the lowest temperatures.", "The ground state's band edges weren't searched for again with spin–orbit coupling, so its gap with that may be too wide."]}, "run_times": {"this_property": ["r²SCAN+U relaxation in a fixed cell, 5 runs (36 atoms, 108 k-points, spin-polarised): from 28 s (2 steps) to 2.4 min (4 steps) on 16 vCPUs, summing to 6.3 min.", "r²SCAN+U single point with band energies, 3 runs (36 atoms, 108 k-points, bands at 10 k-points, spin-polarised): 28 to 53 s each on 16 vCPUs, summing to 1.8 min.", "Together these used 2.2 vCPU-hours."]}}